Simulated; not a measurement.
{"formula": "UV2Se6", "space_group": "C2/m", "property": "electric field gradients and quadrupole couplings", "method": {"name": "r²SCAN+rVV10", "program": "dft", "known_error": "In our tests on 74 crystals, none a known magnet or with a U, 83 quadrupole couplings lay typically 10% from the measured ones, but small ones can be far off, and in four salts with nearly degenerate d orbitals Fe's Mössbauer splittings were mostly 1.6 to 3 times too large."}, "notes": ["The gradients are for atoms at rest. Vzz is the tensor's principal value of largest size. A coupling is the size of eQVzz/h, for the isotope's tabulated quadrupole moment Q (Stone, IAEA, INDC(NDS)-0833, 2021). A site's number counts its element's sites in the structure's order.", "Spin–orbit coupling is left out, which can move the gradients at and beside U. In our tests it moved some heavy elements' by next to nothing, and Bi's in Bi₂Se₃ by over half.", "The gradients are those of the magnetic state, whose order, uneven filling of the orbitals or slight distortion can give a site a gradient or an asymmetry that the structure's symmetry forbids. Where it makes a site's atoms differ, the largest is given. An NQR line leaves out the hyperfine field of that order, which would split it.", "The remaining notes are on the crystal's structure and ground state.", "A partly filled 5f shell has several states in r²SCAN, and a calculation can end in one that is up to 0.1 eV per atom above the lowest, with another gap and another ranking of the magnetic orders.", "The ground state's moments on uranium are the spins alone, without the orbital moments that spin–orbit coupling brings. The real moments on uranium, and their order, may be quite different, or they may vanish.", "r²SCAN puts the filled 5f levels of uranium too high and the empty ones too low, which can close a gap, and then makes its magnetic order unreliable.", "Without a U, r²SCAN+rVV10 can turn an insulating sulfide or selenide with moments into a metal, as r²SCAN did GaV₄S₈ in our tests, though most such metals had no gap in HSE06 either.", "r²SCAN+rVV10 can give a metal moments that are too large, or that the real one lacks, and can choose the wrong order."], "caution": "Some of these results are doubtful; see the notes after them.", "values": {"sites": {"U": {"Vzz_1e21_V_per_m2": null}, "V": {"Vzz_1e21_V_per_m2": 0.42, "asymmetry": 0.61, "Vzz_axis": "at 27° to its shortest bond (to Se)", "isotope": "51V", "quadrupole_coupling_size_MHz": 0.522, "highest_NQR_line_MHz": 0.108}, "Se1": {"Vzz_1e21_V_per_m2": -8.2, "asymmetry": 0.56}, "Se2": {"Vzz_1e21_V_per_m2": -7.67, "asymmetry": 0.09}, "Se3": {"Vzz_1e21_V_per_m2": 9.84, "asymmetry": 0.55}}}, "structure": {"cell": {"a": 15.911, "b": 3.78, "c": 7.614, "beta": 106.12}, "sites": [["U", "2a", 0, 0, 0], ["V", "4i", 0.3211, 0, 0.6448], ["Se", "4i", 0.1778, 0, 0.1196], ["Se", "4i", 0.1648, 0, 0.5692], ["Se", "4i", 0.4945, 0, 0.7343]], "relaxed_in": "r²SCAN+rVV10", "starting_structure": "a calculated one from the Alexandria database"}, "ground_state": {"method": "r²SCAN+rVV10", "program": "dft", "energy_above_hull_meV_per_atom": 88, "magnetic_order": "ferromagnetic", "kind_of_order_is_decided_in_this_method": false}, "notes_on_the_results": {"notes": ["In 10²¹ V/m², Vzz comes out as −6.6 (asymmetry 0.95) at U. That isn't given as a value, since the f shell may be partly filled, and this calculation can't be relied on for which of its orbitals are filled.", "By Löwdin's projections, V's d orbitals hold 3.69 electrons, and dxy + dx²−y² − (dxz + dyz)/2 − dz² is +0.14, with z along the axis of Vzz. These counts move charge from anions to cations, so they compare only between sites with like neighbours, and to about 0.03 electron. A positive imbalance makes Vzz more positive, but uneven p orbitals, which aren't counted, often outweigh it.", "At Se1, Se2 and Se3, a coarser mesh of k-points may change the gradient by up to a quarter, or by 0.04 × 10²¹ V/m² where it is small.", "Where the asymmetry is near 1, Vzz's sign and axis say little.", "The remaining notes are on the crystal's structure and ground state.", "The magnetic order is undecided, since the lowest states are too close to rank with confidence."]}, "run_times": {"this_property": ["r²SCAN+rVV10 single point with electric field gradients, 2 runs (9 atoms, spin-polarised): 2.0 min (972 k-points) and 5.0 min (2,112 k-points) on 16 vCPUs (Intel Xeon).", "r²SCAN+rVV10 single point (9 atoms, 480 k-points, spin-polarised): 2.4 min on 16 vCPUs (Intel Xeon).", "Together these used 2.5 vCPU-hours."]}}